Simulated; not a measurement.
{"formula": "SeBr2Cl3F6", "space_group": "C2/m", "property": "relaxed structure and formation energy", "method": {"name": "r²SCAN+rVV10", "program": "dft", "known_error": "On layered crystals in our tests, it missed measured formation enthalpies by 0.08 eV per atom and volumes by 1.9% on average; but in 131 F-rich crystals, r²SCAN+rVV10, mostly without a U, made every volume smaller than the measured one, by 6% on average. Its competing phases and elements may have used any of our builds. Put on one zero, their energies agreed within 0.13 meV per atom in nine of ten, but about one magnetic run in fifty ended in another state."}, "notes": ["The hull is built from a list of measured and predicted phases of these elements, in the same method. Most of those were relaxed by a learned potential and then loosely by DFT, which in a few left the potential's cell as it was.", "The states at the Fermi level are averaged over about 0.1 eV.", "A label such as Cl1 counts that element's sites, in the structure's order.", "Our list of phases has no other structure of this formula, so none was compared."], "caution": "Some of these results are doubtful; see the notes after them.", "structure": {"cell": {"a": 16.441, "b": 7.586, "c": 4.597, "beta": 111.11}, "sites": [["Se", "2a", 0, 0, 0], ["Br", "4i", 0.3465, 0, 0.4942], ["Cl", "2d", 0, 0.5, 0.5], ["Cl", "4f", 0.25, 0.25, 0.5], ["F", "4i", 0.0678, 0, 0.3804], ["F", "8j", 0.0624, 0.1588, 0.9226]], "relaxed_in": "r²SCAN+rVV10", "before_relaxation": {"source": "a calculated one from the Alexandria database", "space_group": "C2/m", "cell": {"a": 15.693, "b": 8.306, "c": 5.011, "beta": 104.81}, "sites": [["Se", "2a", 0, 0, 0], ["Br", "4i", 0.3386, 0, 0.4984], ["Cl", "2d", 0, 0.5, 0.5], ["Cl", "4f", 0.25, 0.25, 0.5], ["F", "4i", 0.0684, 0, 0.3316], ["F", "8j", 0.0648, 0.1477, 0.9059]]}}, "values": {"formation_energy_eV_per_atom": -1.006, "energy_above_hull_meV_per_atom": 106, "cohesive_energy_eV_per_atom": 2.25, "band_gap_eV": 0.0, "states_at_fermi_level_per_eV_per_atom": 0.11, "unenhanced_sommerfeld_coefficient_mJ_per_K2_per_mol_of_atoms": 0.26, "density_g_per_cm3": 2.85, "volume_Å3_per_atom": 22.29, "magnetic_order": "none", "dimensions_of_bonding": 2, "is_polar": false, "nearest_neighbours_Å": {"Se–F": 1.7, "Br–Cl": 2.48}, "neighbours": {"Se": "6 F at 1.70 Å [SeF₆ octahedron]", "Br": "3 Cl (2 at 2.48 and 1 at 2.51 Å) [distorted BrCl₃ trigonal plane]", "Cl1": "2 Br at 2.51 Å (180° apart)", "Cl2": "2 Br at 2.48 Å (180° apart)", "F1": "1 Se at 1.70 Å", "F2": "1 Se at 1.70 Å"}, "lowest_mixture_of_other_formulas": [{"formula": "SeF6", "space_group": "Pnma", "share_of_atoms": 0.583, "formation_energy_eV_per_atom": -1.802, "structure_is_by_analogy": true}, {"formula": "BrCl", "space_group": "Cmcm", "share_of_atoms": 0.333, "formation_energy_eV_per_atom": -0.132, "structure_is_from": "the Materials Project"}, {"formula": "Cl2", "space_group": "Cmce", "share_of_atoms": 0.083, "formation_energy_eV_per_atom": -0.207, "structure_is_from": "the Materials Project"}], "energy_above_that_mixture_meV_per_atom": 106}, "notes_on_the_results": {"notes": ["DFT reaches this structure both by itself and after a learned potential has taken the relaxation's first steps. No distortion of lower symmetry was looked for, except any that an order of spins or orbitals brings, so the crystal may be unstable against one.", "Through its 6 F, Se shares no corner. Through its 3 Cl, Br shares corners with 3 Br (Br–Cl–Br 180°).", "The strongest bonds, judged by their lengths, form layers and separate SeF₆ groups, and the shortest contact between those is F–F at 2.80 Å. That joins two of one kind of part, and not parts of different kinds.", "The formation energy is relative to trigonal Se, solid Br₂, Cl₂ molecules and F₂ molecules.", "No moments survive from a start with parallel spins.", "In our runs, under 1% of the halogen-rich crystals that began from a measured structure were metals without moments. So the real crystal may distort, split its valences or take moments, and have a gap, though HSE06 seldom opened one in such a metal's own structure."]}, "run_times": {"relaxation_and_ground_state": ["The learned potential PET-MAD, first guess at the structure, which DFT may not use (12 atoms): 15 s on 4 vCPUs (Intel Xeon).", "r²SCAN+rVV10 single point, 3 runs (12 atoms): from 14 s (32 k-points, spin-polarised) to 20 s (40 k-points, spin-polarised) on 4 vCPUs (Intel Xeon), summing to 48 s.", "r²SCAN+rVV10 single point (12 atoms, 75 k-points, spin-polarised, light settings): 7 s on 16 vCPUs (Intel Xeon).", "r²SCAN+rVV10 relaxation, 7 runs (12 atoms): from 5 s (60 k-points, 6 steps) to 54 s (135 k-points, spin-polarised, 8 steps) on 16 vCPUs, summing to 2.6 min.", "r²SCAN+rVV10 single point with band energies (12 atoms, 168 k-points, bands at 239 k-points): 16 s on 16 vCPUs (Intel Xeon).", "Together these used 52 vCPU-minutes."]}}